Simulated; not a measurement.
{"formula": "KCrZrS4", "space_group": "Pm", "property": "band gap and magnetic moments under pressure", "method": {"name": "r²SCAN, from cells of slightly less and more volume with the shape and atoms relaxed, at 0 K", "program": "dft", "known_error": "In our tests of r²SCAN on nine mostly stiff crystals without moments, the gap's dE/d ln V was on average 1.0 eV from the measured one and its dE/dP 7 meV per GPa, though a soft crystal's error per GPa can be many times that, and those tests say nothing of a magnet's slopes."}, "notes": ["The remaining notes are on the crystal's structure and ground state.", "r²SCAN can choose the wrong magnetic order, or give one to a crystal that really has none."], "caution": "The crystal's structure or ground state is in some doubt; see the notes after the results.", "structure": {"cell": {"a": 6.143, "b": 3.663, "c": 7.861, "beta": 104.99}, "sites": [["K", "1a", 0, 0, 0], ["Cr", "1a", 0.1425, 0, 0.5073], ["Zr", "1b", 0.6427, 0.5, 0.5034], ["S", "1a", 0.53, 0, 0.693], ["S", "1a", 0.7576, 0, 0.3161], ["S", "1b", 0.0533, 0.5, 0.6857], ["S", "1b", 0.2319, 0.5, 0.3274]], "relaxed_in": "r²SCAN", "starting_structure": "a guess, made by putting other elements into another crystal's structure, and relaxing or resizing it with learned potentials"}, "values": {"gap_slope_with_pressure_meV_per_GPa": -54.4, "gap_slope_with_log_volume_eV": 1.89, "least_direct_gap_slope_with_log_volume_eV": 1.81, "log_moment_slope_with_log_volume": 0.16, "hydrostatic_bulk_modulus_GPa": 34.8}, "ground_state": {"method": "r²SCAN", "program": "dft", "energy_above_hull_meV_per_atom": 0, "band_gap_eV": 1.46, "magnetic_order": "antiferromagnetic"}, "notes_on_the_results": {"notes": ["With 2% less and more volume (steps of 0.02 in ln V), and the shape and atoms relaxed, in the same magnetic order, the pressure changes by +0.73 and −0.66 GPa, which is a bulk modulus of 34.8 GPa. Each 1% of volume changes a by 0.24%, b by 0.19% and c by 0.51%, and the angles too.", "The r²SCAN gap changes by −39 meV when squeezed and by +37 meV when stretched, so dE/d ln V is 1.89 eV and dE/dP is −54.4 meV per GPa.", "The least direct gap changes by −37 meV when squeezed and by +36 meV when stretched, so its dE/d ln V is 1.81 eV and its dE/dP is −52.1 meV per GPa.", "The integral of the spin density's size, which is 0.50 μB per atom, changes by −0.32% when squeezed and by +0.32% when stretched, so d ln m/d ln V is 0.16.", "The remaining notes are on the crystal's structure and ground state.", "Without a U, the gap in r²SCAN of a compound with moments on an open d shell can be several times too narrow."]}, "run_times": {"this_property": ["r²SCAN relaxation in a fixed cell, 7 runs (14 atoms, 120 k-points, spin-polarised): from 13 s (2 steps) to 3.2 min (5 steps) on 16 vCPUs, summing to 7.3 min.", "r²SCAN single point with band energies, 3 runs (14 atoms, 120 k-points, spin-polarised): from 10 s (bands at 40 k-points) to 17 s (bands at 33 k-points) on 16 vCPUs (AMD EPYC), summing to 37 s.", "Together these used 2.1 vCPU-hours."]}}